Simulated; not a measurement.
{"formula": "BiIn2Se4", "space_group": "P4/nnc", "property": "spin–orbit splittings at the band edges", "method": {"name": "r²SCAN with spin–orbit coupling", "program": "dft", "known_error": "In our tests on 11 semiconductors with no atom heavier than tellurium, r²SCAN's split-off energies were typically 5% under the measured ones (in Carrier and Wei, arXiv:cond-mat/0403409), while its gaps are usually too narrow, and its spin splittings have had only one test against measurement (Sakano et al., arXiv:1205.3005)."}, "notes": ["The bands, and so the gap, were made self-consistent with spin–orbit coupling, with no atom moved.", "The crystal has an inversion, which with time reversal keeps every level twofold, so no band's spins are split.", "Coordinates of k are in the reciprocal axes of the conventional cell.", "The remaining notes are on the crystal's structure and ground state.", "Without spin–orbit coupling, the gap in r²SCAN+rVV10 of a compound of Pb, Bi or Po can be far wider than the real one, as it is in PbTe and Bi₂Te₃.", "With spin–orbit coupling a gap in r²SCAN+rVV10 is usually too narrow, so it needn't be nearer the real one than the gap without."], "caution": "The crystal's structure or ground state is in some doubt; see the notes after the results.", "values": {"r²SCAN_gap_without_the_coupling_eV": 1.98, "r²SCAN_gap_with_the_coupling_eV": 1.5, "valence_top_at": "near k = (0.5, 0.5, 0.33)", "conduction_bottom_at": "near k = (0.21, 0.17, 0)", "valence_spin_splitting_meV": 0, "valence_spin_splitting_coefficient_α_eV_Å": 0, "conduction_spin_splitting_meV": 0, "conduction_spin_splitting_coefficient_α_eV_Å": 0}, "structure": {"origin_choice": 2, "cell": {"a": 7.837, "c": 13.611}, "sites": [["Bi", "4e", 0.25, 0.25, 0.1322], ["In", "4c", 0.25, 0.75, 0.75], ["In", "4d", 0.25, 0.75, 0], ["Se", "16k", 0.064, 0.5789, 0.1257]], "relaxed_in": "r²SCAN+rVV10", "starting_structure": "a guess, made by putting other elements into another crystal's structure, and relaxing or resizing it with learned potentials"}, "ground_state": {"method": "r²SCAN+rVV10", "program": "dft", "energy_above_hull_meV_per_atom": 0, "magnetic_order": "none"}, "notes_on_the_results": {"notes": ["Without the coupling, neither edge is a threefold level that lies clear of the other bands, so no split-off energy is given.", "The remaining notes are on the crystal's structure and ground state.", "The ground state's band edges weren't searched for again with spin–orbit coupling, so its gap with that may be too wide."]}, "run_times": {"this_property": ["r²SCAN single point (28 atoms, 18 k-points): 26 s on 4 vCPUs (AMD EPYC).", "r²SCAN single point (28 atoms, 75 k-points): 13 s on 16 vCPUs (AMD EPYC).", "r²SCAN single point with band energies, 3 runs (28 atoms, 18 k-points): from 14 s (bands at 16 k-points) to 36 s (bands at 17 k-points) on 16 vCPUs (AMD EPYC), summing to 68 s.", "r²SCAN+SOC single point with band energies (28 atoms, 18 k-points, with a search for the band edges over many further k-points): 48 s on 16 vCPUs (AMD EPYC).", "Together these used 36 vCPU-minutes."]}}